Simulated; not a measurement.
{"formula": "RbZnPuSe3", "space_group": "Cmcm", "property": "band gap", "method": {"name": "HSE06, without phonons or spin–orbit coupling", "program": "dft", "known_error": "We have no test on such magnets, and in our tests on four magnetic dioxides of actinides HSE06 missed the measured gap by 0.3 eV on average."}, "notes": ["The least direct gap is taken within one spin.", "Spin–orbit coupling, which is left out, splits a partly filled f shell, and may change this gap markedly.", "Coordinates of k are in the reciprocal axes of the conventional cell.", "The remaining notes are on the crystal's structure and ground state.", "A partly filled 5f shell has several states in r²SCAN, and a calculation can end in one that is up to 0.1 eV per atom above the lowest, with another gap and another ranking of the magnetic orders.", "r²SCAN puts the filled 5f levels of plutonium too high and the empty ones too low, so the real gap may be much wider than r²SCAN's.", "r²SCAN+rVV10 can choose the wrong magnetic order, or give one to a crystal that really has none."], "caution": "The crystal's structure or ground state is in some doubt; see the notes after the results.", "values": {"band_gap_eV": 2.06, "gap_type": "indirect", "valence_top_at": "Γ", "conduction_bottom_at": "zone-boundary point k = (0.5, 0.5, 0)", "least_direct_gap_eV": 2.25, "least_direct_gap_at": "Γ", "band_gap_with_spin_orbit_eV": null}, "structure": {"cell": {"a": 4.194, "b": 14.888, "c": 11.182}, "sites": [["Rb", "4c", 0, 0.2571, 0.25], ["Zn", "4c", 0, 0.5402, 0.25], ["Pu", "4a", 0, 0, 0], ["Se", "4c", 0, 0.9402, 0.25], ["Se", "8f", 0, 0.3733, 0.5665]], "relaxed_in": "r²SCAN+rVV10", "starting_structure": "a calculated one from the Alexandria database"}, "ground_state": {"method": "r²SCAN+rVV10", "program": "dft", "energy_above_hull_meV_per_atom": 0, "band_gap_eV": 0.56, "band_gap_with_spin_orbit_eV": 0.5, "magnetic_order": "ferromagnetic", "kind_of_order_is_decided_in_this_method": false}, "notes_on_the_results": {"notes": ["Both edges belong to the majority spin.", "HSE06 with spin–orbit coupling isn't set up here for magnets. The change that the coupling makes in r²SCAN+rVV10 would leave a gap of 2.00 eV, but what it does to this partly filled shell there needn't hold in HSE06.", "The remaining notes are on the crystal's structure and ground state.", "The ground state's moments on plutonium are the spins alone, without the orbital moments that spin–orbit coupling brings. The real moments on plutonium, and their order, may be quite different, or they may vanish.", "The magnetic order is undecided, since the lowest states are too close to rank with confidence."]}, "run_times": {"this_property": ["HSE06 single point with band energies, 2 runs (12 atoms, 24 k-points, bands at 4 k-points, spin-polarised): 8.3 min each on 16 vCPUs (Intel Xeon).", "PBEsol+U single point, 2 runs (12 atoms, 10 k-points, spin-polarised): 24 to 26 s each on 4 vCPUs (Intel Xeon).", "PBEsol+U search for the lowest filling of the orbitals (12 atoms, 10 k-points, spin-polarised, light settings): 2.3 min on 4 vCPUs (Intel Xeon).", "Together these used 4.6 vCPU-hours."]}}